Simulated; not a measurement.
{"formula": "TeSe2O6", "space_group": "R3", "property": "Raman spectrum", "method": {"name": "harmonic modes at Γ, from force constants by displacements in r²SCAN+rVV10, and Born charges and Raman tensors by perturbation theory in r²SCAN, with Placzek's formula for a powder's areas at 532 nm and 300 K, off resonance", "program": "The DFT code, with our own scripts for the modes, their symmetries and their areas", "known_error": "In our tests on 40 insulators, half of 110 measured Raman lines were met within 1.4%, and nine in ten within 7%; none of those crystals had an imaginary mode at Γ."}, "notes": ["Strongest means of largest area. Widths aren't calculated, and a narrow line may stand taller.", "A mode whose frequency is imaginary or zero has no Raman strength.", "Only a few kinds of bond are examined in naming a mode's motion, so it may also stretch others.", "An imaginary frequency means that in r²SCAN+rVV10 the crystal would distort along that vibration.", "Polar modes are given at their transverse frequencies, with only the Raman area that is scattered within about 15 cm⁻¹ of those. Their longitudinal and oblique waves scatter at other frequencies, and are left out of the lines, the total and the shares.", "A negative frequency is an imaginary one.", "Stability away from Γ wasn't calculated.", "The values leave out spin–orbit coupling.", "The remaining notes are on the crystal's structure and ground state.", "The gap in r²SCAN+rVV10 is typically 20 to 30% too narrow, by our tests.", "With spin–orbit coupling a gap in r²SCAN+rVV10 is usually too narrow, so it needn't be nearer the real one than the gap without."], "caution": "Some of these results are doubtful; see the notes after them.", "structure": {"cell": {"a": 5.047, "c": 18.81}, "sites": [["Te", "3a", 0, 0, 0], ["Se", "3a", 0, 0, 0.2242], ["Se", "3a", 0, 0, 0.4431], ["O", "9b", 0.0334, 0.6808, 0.9293], ["O", "9b", 0.0342, 0.3524, 0.0712]], "relaxed_in": "r²SCAN+rVV10", "starting_structure": "a calculated one from the Alexandria database"}, "values": {"lines_allowed_by_symmetry": 16, "strongest_line_cm-1": null, "strongest_line_percent_of_area": null, "strongest_line_efficiency_1e-9_per_cm_per_sr": null, "total_efficiency_1e-9_per_cm_per_sr": null, "lines": [{"frequency_cm-1": -154, "symmetry": "E", "area_percent_of_strongest": null, "kinetic_energy_and_motion": "O 76%; turns SeO₃ groups"}, {"frequency_cm-1": 96, "symmetry": "E", "area_percent_of_strongest": null, "kinetic_energy_and_motion": "O 74%, Se 17%"}, {"frequency_cm-1": 128, "symmetry": "E", "area_percent_of_strongest": null, "kinetic_energy_and_motion": "Te 39%, Se 34%, O 27%"}, {"frequency_cm-1": 150, "symmetry": "A", "area_percent_of_strongest": null, "kinetic_energy_and_motion": "Se 56%, O 44%; shifts SeO₃ groups"}, {"frequency_cm-1": 165, "symmetry": "A", "area_percent_of_strongest": null, "kinetic_energy_and_motion": "O 76%, Te 20%; turns SeO₃ groups"}, {"frequency_cm-1": 188, "symmetry": "E", "area_percent_of_strongest": null, "kinetic_energy_and_motion": "O 71%, Se 26%; turns SeO₃ groups"}, {"frequency_cm-1": 287, "symmetry": "A", "area_percent_of_strongest": null, "kinetic_energy_and_motion": "Te 46%, O 41%; stretches Te–O"}, {"frequency_cm-1": 308, "symmetry": "E", "area_percent_of_strongest": null, "kinetic_energy_and_motion": "O 87%; bends SeO₃ groups"}, {"frequency_cm-1": 310, "symmetry": "A", "area_percent_of_strongest": null, "kinetic_energy_and_motion": "O 80%, Se 20%; turns SeO₃ groups"}, {"frequency_cm-1": 336, "symmetry": "A", "area_percent_of_strongest": null, "kinetic_energy_and_motion": "O 67%, Se 32%; bends SeO₃ groups"}, {"frequency_cm-1": 370, "symmetry": "E", "area_percent_of_strongest": null, "kinetic_energy_and_motion": "O 88%; bends SeO₃ groups"}, {"frequency_cm-1": 404, "symmetry": "A", "area_percent_of_strongest": null, "kinetic_energy_and_motion": "O 84%, Se 16%; bends SeO₃ groups"}, {"frequency_cm-1": 562, "symmetry": "E", "area_percent_of_strongest": null, "kinetic_energy_and_motion": "O 70%, Se 27%; stretches Se–O antisymmetrically"}, {"frequency_cm-1": 666, "symmetry": "E", "area_percent_of_strongest": null, "kinetic_energy_and_motion": "O 83%, Se 17%; stretches Se–O antisymmetrically"}, {"frequency_cm-1": 747, "symmetry": "A", "area_percent_of_strongest": null, "kinetic_energy_and_motion": "O 90%; stretches Se–O symmetrically"}, {"frequency_cm-1": 803, "symmetry": "A", "area_percent_of_strongest": null, "kinetic_energy_and_motion": "O 92%; stretches Se–O symmetrically"}], "optical_modes_by_where_symmetry_allows_them": {"Raman and infrared": "8A + 8E"}, "mean_electronic_permittivity": 4.92}, "ground_state": {"method": "r²SCAN+rVV10", "program": "dft", "energy_above_hull_meV_per_atom": 113, "magnetic_order": "none"}, "notes_on_the_results": {"notes": ["By the unsettled areas, the line of largest area above 50 cm⁻¹, at 803 cm⁻¹ and of symmetry A, has an efficiency of 1421 × 10⁻⁹ per cm and steradian, and 31% of the area of all the transverse lines above 50 cm⁻¹. Together, they have 4565 × 10⁻⁹ per cm and steradian.", "The line at 150 cm⁻¹ is 94% as strong as the strongest, so a small error could make them change places.", "No strongest line or area counts as a value, since the structure is unstable as calculated.", "In the vibration at 803 cm⁻¹, with the largest move of an atom taken as 0.1 Å, the first-order changes of length include +0.10 to +0.11 Å for Se–O (1.71 Å long) and −0.08 Å for Te–O (2.16 Å long).", "For the three strongest lines by the unsettled areas, the sites with at least 15% of the kinetic energy are: O2 (48%) and O1 (45%) in the A line at 803 cm⁻¹; Se2 (28%), Se1 (27%), O1 (23%) and O2 (21%) in the A line at 150 cm⁻¹; O1 (36%) and O2 (36%) in the E line at 188 cm⁻¹. An element's sites are numbered in the structure's order.", "With a least direct gap of only 1.62 eV in r²SCAN+rVV10, the Raman strengths are rough, and in our test a gap of 1.2 eV gave ZnO the wrong strongest line. They grow fast as a gap narrows, so any error in the gap shows in them, and a laser of 2.33 eV that is near the real gap, or above it, gives other strengths, by resonance.", "The remaining notes are on the crystal's structure and ground state.", "Another structure of this formula, one from OQMD in space group P2_1/c, whose strongest bonds, judged by their lengths, form a three-dimensional network, lies 34 meV per atom below the crystal."]}, "run_times": {"this_property": ["r²SCAN+rVV10 finite-difference Γ-point phonons with their ground state (9 atoms, 128 k-points): 54 s on 16 vCPUs (AMD EPYC).", "r²SCAN DFPT permittivity and Born charges with their ground state (9 atoms, 128 k-points, further k-points of its own for the field's response): 14 s on 16 vCPUs (AMD EPYC).", "r²SCAN DFPT Raman tensors and χ⁽²⁾ with their ground state (9 atoms, 5×5×5 k-mesh, 7×7×7 k-mesh for the density and further k-points of its own for the field's response): 4.3 min on 16 vCPUs (Intel Xeon).", "Together these used 87 vCPU-minutes."]}}